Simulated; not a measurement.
{"film": "amorphous In–Zn oxide (In:Zn = 1:2)", "defect": "an oxygen vacancy", "method": "Plane-wave PAW DFT in VASP 6.6.1, with the potentials In_d, Ga_d_GW, Zn, O and H, at 450 eV, in a periodic amorphous cell of about 72 metal atoms, made self-consistent at the one k-point (¼, ¼, ¼). Each run begins with a rough one in PBEsol, which in a charged cell gives a BRMIX warning, as it starts from neutral atoms. Every run is a single point at a structure that r²SCAN relaxed in our DFT code, in a cell that a learned potential had quenched. A defect's structure is a minimum from a search about one site. It needn't be the lowest there, nor its charge the stable one. The cell has one defect for about 100 O, and a uniform background cancels any charge. Its O are matched to the perfect film's by the least movement, which also names any vacant site, and a distance from the defect is from the nearest of that site and its H. r²SCAN and LAK are meta-GGAs, and HSE06 is a screened hybrid. A shift is a core electron's binding energy, as XPS sees it, less its element's mean in the perfect cell. An initial-state shift has no hole, and is that of the depth of r²SCAN's 1s level, for the metals too. A shift with the hole comes from the cost in total energy of taking an electron from one atom's O 1s, In 3d, Ga 2p or Zn 2p shell and out of the cell, while the valence electrons relax, without spin, and the atoms and the other core electrons are held. That cost less the 1s level's depth is set against its mean over eight O, or two atoms of that metal, drawn at random from the perfect cell, and the difference is added to the initial-state shift. A defect's cell is aligned with the perfect one on the levels of the half of the atoms that lie furthest from the defect. The atoms described are any hydroxyl's O, the nearest metal to any H on metal and, where electrons are trapped, the nearby metal or pair of metals whose spheres gain most s electrons in r²SCAN. Beside an H, those must also match the metals that hold the electrons in our DFT code. If that leaves no O or no metal, the most changed one is added, which is that within 4 Å whose 1s level the defect moves most, up or down. In, Ga and Zn count as bonded to O within 2.65, 2.35 and 2.5 Å, and to H within 2.45, 2.2 and 2.25, and H to O within 1.3. Sites with no such form, which can be most of them, give no value. Two sites that lead to one form count once, and a quantity is over those that have it in all its methods.", "film's_making": "The film is modelled by 7 cubic, periodic and stoichiometric cells of 156 atoms, with no surface and no hydrogen of their own. A learned potential cooled each from a melt, at 10 K/ps from 1,900 to 700 K, at no pressure. 1 more of this film's cells was dropped for beginning to crystallise. r²SCAN relaxed the cells to zero pressure, though a cube keeps a shear stress of about 1 GPa, and aged them: it put a vacancy (neutral, and +2) or a proton at each O, or a hydride beside each metal atom, relaxed, undid that and relaxed again, and kept any form that was over 0.04 eV lower with no O–O or metal–metal bond. A wider search can still find lower ones. A sputtered or ALD film isn't made so, and its structure may differ.", "known_errors": "An initial-state shift can have the wrong sign beside a defect: in our first 450 or so defects, r²SCAN's hole added 0.4 to 1.0 eV at a hydroxyl, and took 0.3 to 1.0 eV from a metal with trapped electrons, 0.2 ± 0.1 from a hydride's metal and 0.1 ± 0.2 from an O beside a vacancy. Beside a charged defect that was alone, with no free carriers, the shifts would be roughly 0.2 eV higher for each positive charge and lower for each negative one, which can be 100% of them, and that isn't added. The few drawn atoms leave the zero of the shifts with a hole unsure by about 0.04 eV, or 8% of a shift of 0.5 eV. In five defects' cells, a cutoff of 600 eV or four k-points moved r²SCAN's shifts by at most 0.01 eV, or 2% of their mean size. Between gases, such shifts were within about 5% of those of PySCF with all electrons, though each metal had only two or three gases. No larger cell was tried, and no second code has repeated a film.", "lab_check": "Against hydroxyls' measured O 1s shifts in eight crystalline hydroxides and oxyhydroxides, r²SCAN's were 14% (0.16 eV) off on average, mostly too small, which passes our bar of 25%. LAK's and HSE06's were 12% off. In amorphous InGaZnO₄, ZnGa₂O₄ and ZnAl₂O₄, seven separations of O 1s from a metal's line, less the same in that metal's own oxide, were 92% (0.23 eV) off in r²SCAN, which misses that bar, though the sources themselves scatter by 0.1 to 0.3 eV. The shifts of metal–metal bonds in GaSe and InSe had the right sign and were 33% too small, but are too few for a test. No shift at a vacancy or a hydride was checked.", "summary_of": "XPS shifts", "density_g/cm³": 6.17, "cells": 7, "the In 3d shift of a metal with a share of the trapped electrons at charge 0, with the hole, in eV": {"values": 21, "how_many_of_those_are_of_a_form_that": {"is shallow in r²SCAN, and may ionise in a larger cell": 8, "leaves a lasting rearrangement of the film": 5, "relaxes to another structure in HSE06": 2, "lies over another that a wider search found at its site": 1}, "mean": {"r²SCAN": -0.2, "LAK": -0.22, "HSE06": -0.25}, "standard_deviation": {"r²SCAN": 0.27, "HSE06": 0.31}, "least": {"r²SCAN": -0.64, "HSE06": -0.77}, "most": {"r²SCAN": 0.26, "LAK": 0.25, "HSE06": 0.27}, "mean_by_the_atom's_neighbours,_or_for_a_hydroxyl's_H_by_its_O's": {"3 O (6 values)": {"r²SCAN": -0.08, "LAK": -0.09, "HSE06": -0.1}, "4 O (10 values)": {"r²SCAN": -0.18, "LAK": -0.2, "HSE06": -0.23}, "5 O (5 values)": {"r²SCAN": -0.39, "LAK": -0.42, "HSE06": -0.49}}}, "the In 3d shift of the most changed metal within 4 Å at charge +2, with the hole, in eV": {"values": 9, "how_many_of_those_are_of_a_form_that": {"leaves a lasting rearrangement of the film": 3, "relaxes to another structure in HSE06": 1, "lies over another that a wider search found at its site": 1}, "mean": {"r²SCAN": 0.3, "LAK": 0.3, "HSE06": 0.34}, "standard_deviation": {"r²SCAN": 0.2, "LAK": 0.19, "HSE06": 0.21}, "least": {"r²SCAN": -0.06, "LAK": -0.07, "HSE06": -0.02}, "most": {"r²SCAN": 0.55, "LAK": 0.54}}, "the O 1s shift of the most changed O within 4 Å at charge +2, with the hole, in eV": {"values": 31, "how_many_of_those_are_of_a_form_that": {"leaves a lasting rearrangement of the film": 13, "relaxes to another structure in HSE06": 1, "lies over another that a wider search found at its site": 5}, "mean": {"r²SCAN": 0.31, "LAK": 0.32, "HSE06": 0.33}, "standard_deviation": {"r²SCAN": 0.35, "LAK": 0.35, "HSE06": 0.36}, "least": {"r²SCAN": -0.88, "LAK": -0.89, "HSE06": -0.9}, "most": {"r²SCAN": 1.01, "LAK": 1.0, "HSE06": 1.04}, "mean_by_the_atom's_neighbours,_or_for_a_hydroxyl's_H_by_its_O's": {"In2Zn (3 values)": {"r²SCAN": -0.06, "LAK": -0.04, "HSE06": -0.04}, "In2Zn2 (8 values)": {"r²SCAN": 0.29, "LAK": 0.3, "HSE06": 0.31}, "InZn3 (10 values)": {"r²SCAN": 0.45, "LAK": 0.46, "HSE06": 0.48}, "Zn4 (5 values)": {"r²SCAN": 0.54, "LAK": 0.53, "HSE06": 0.55}}}, "the O 1s shift of the most changed O within 4 Å at charge 0, with the hole, in eV": {"values": 26, "how_many_of_those_are_of_a_form_that": {"is shallow in r²SCAN, and may ionise in a larger cell": 8, "leaves a lasting rearrangement of the film": 5, "relaxes to another structure in HSE06": 2, "lies over another that a wider search found at its site": 1}, "mean": {"r²SCAN": -0.05, "LAK": -0.07, "HSE06": -0.08}, "standard_deviation": {"LAK": 0.29, "HSE06": 0.3}, "least": {"r²SCAN": -0.67, "LAK": -0.68, "HSE06": -0.74}, "most": {"LAK": 0.6}, "mean_by_the_atom's_neighbours,_or_for_a_hydroxyl's_H_by_its_O's": {"In2Zn2 (8 values)": {"r²SCAN": 0.01, "LAK": 0.0, "HSE06": 0.01}, "InZn2 (3 values)": {"r²SCAN": -0.21, "LAK": -0.22, "HSE06": -0.25}, "InZn3 (9 values)": {"r²SCAN": -0.03, "LAK": -0.06, "HSE06": -0.06}}}, "the Zn 2p shift of a metal with a share of the trapped electrons at charge 0, with the hole, in eV": {"values": 20, "how_many_of_those_are_of_a_form_that": {"is shallow in r²SCAN, and may ionise in a larger cell": 7, "relaxes to another structure in HSE06": 1, "leaves a lasting rearrangement of the film": 3}, "mean": {"r²SCAN": 0.08, "LAK": 0.01, "HSE06": 0.02}, "standard_deviation": {"r²SCAN": 0.22, "LAK": 0.24, "HSE06": 0.25}, "least": {"r²SCAN": -0.2}, "mean_by_the_atom's_neighbours,_or_for_a_hydroxyl's_H_by_its_O's": {"2 O (3 values)": {"r²SCAN": 0.25, "LAK": 0.2, "HSE06": 0.19}, "3 O (17 values)": {"r²SCAN": 0.05, "LAK": -0.02, "HSE06": -0.01}}}, "the Zn 2p shift of the most changed metal within 4 Å at charge +2, with the hole, in eV": {"values": 22, "how_many_of_those_are_of_a_form_that": {"leaves a lasting rearrangement of the film": 10, "lies over another that a wider search found at its site": 4}, "mean": {"r²SCAN": 0.67, "LAK": 0.68, "HSE06": 0.72}, "standard_deviation": {"r²SCAN": 0.35, "LAK": 0.35, "HSE06": 0.37}, "least": {"r²SCAN": -0.18, "LAK": -0.18, "HSE06": -0.2}, "most": {"r²SCAN": 1.27, "LAK": 1.26, "HSE06": 1.41}, "mean_by_the_atom's_neighbours,_or_for_a_hydroxyl's_H_by_its_O's": {"3 O (15 values)": {"r²SCAN": 0.85, "LAK": 0.86, "HSE06": 0.91}, "4 O (7 values)": {"r²SCAN": 0.29, "LAK": 0.29, "HSE06": 0.31}}}, "the change from the perfect film in the mean initial-state shift of the O within 4 Å of the defect at charge +2, in eV": {"values": 31, "how_many_of_those_are_of_a_form_that": {"leaves a lasting rearrangement of the film": 13, "relaxes to another structure in HSE06": 1, "lies over another that a wider search found at its site": 5}, "mean": {"r²SCAN": 0.18}, "standard_deviation": {"r²SCAN": 0.12}, "least": {"r²SCAN": -0.04}, "most": {"r²SCAN": 0.41}}, "the change from the perfect film in the mean initial-state shift of the O within 4 Å of the defect at charge 0, in eV": {"values": 26, "how_many_of_those_are_of_a_form_that": {"is shallow in r²SCAN, and may ionise in a larger cell": 8, "leaves a lasting rearrangement of the film": 5, "relaxes to another structure in HSE06": 2, "lies over another that a wider search found at its site": 1}, "mean": {"r²SCAN": 0.03}, "standard_deviation": {"r²SCAN": 0.06}, "least": {"r²SCAN": -0.08}, "most": {"r²SCAN": 0.16}}, "the change from the perfect film in the number of the cell's O with an initial-state shift of over +0.8 eV at charge +2": {"values": 31, "how_many_of_those_are_of_a_form_that": {"leaves a lasting rearrangement of the film": 13, "relaxes to another structure in HSE06": 1, "lies over another that a wider search found at its site": 5}, "mean": {"r²SCAN": 0.35}, "standard_deviation": {"r²SCAN": 0.55}, "least": {"r²SCAN": 0.0}, "most": {"r²SCAN": 2.0}}, "the change from the perfect film in the number of the cell's O with an initial-state shift of over +0.8 eV at charge 0": {"values": 26, "how_many_of_those_are_of_a_form_that": {"is shallow in r²SCAN, and may ionise in a larger cell": 8, "leaves a lasting rearrangement of the film": 5, "relaxes to another structure in HSE06": 2, "lies over another that a wider search found at its site": 1}, "mean": {"r²SCAN": 0.08}, "standard_deviation": {"r²SCAN": 0.27}, "least": {"r²SCAN": 0.0}, "most": {"r²SCAN": 1.0}}}